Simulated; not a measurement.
{"material": "Zn0.67Mg0.33O with uncompensated vacancies on 2.08% of the O sites, stress-free", "series": ["Zn0.67Mg0.33O with n uncompensated anion vacancies, in a cell of 48 formula units, stress-free: the number n changes"], "method": "Plane-wave PAW DFT in our DFT code, with static nuclei, in a neutral periodic cell of 48 formula units, Zn32Mg16O47. Structures were searched with the learned potential PET-MAD, which also proposed the steps, and relaxed on r²SCAN+rVV10's forces at the k-point (¼, ¼, ¼). Values in r²SCAN, PBEsol and LDA are each relaxed again in that functional, on its own lattice, and HSE06's are single points on the r²SCAN+rVV10 structures. Energies, gaps and charges are taken on four k-points that include Γ, after a search for lower electronic states, which also tries spin in the main method, and in the others if the gap is narrow. A gap is between the last filled and the first empty level there, a defect's included. The smooth cutoff is centred at 570 eV, or 510 eV in HSE06. The cell's size and c/a are free, and it keeps its hexagonal or cubic shape. The cations are in one fixed quasi-random arrangement. Coordinations are Hoppe's effective ones, with their weighted bond lengths. Uncompensated vacancies were put in one at a time, and r²SCAN+rVV10 tried each on every distinct site of each stress-free phase. The layered structure is the wurtzite's own cell, relaxed with each column's mean buckling held at zero, so it needn't be a minimum. Rock salt and zinc blende have a quasi-random arrangement of their own. Two cells' levels are lined up by the mean electrostatic potential at their O atoms. There is no vibrational, surface or interface energy.", "known_errors": ["The checks against measurements give mean differences, for r²SCAN+rVV10 unless another method is named. Our marks were set beforehand. A value's is in brackets, and changes between compositions or stresses have to be within 50% of their size, with 80% going the right way.", "The lattice constant a, against AlScN and GaScN films: 0.8% off on 13 values (mark 1%); the changes are 31% off; 9 of 9 go the right way. This met our marks.", "The ratio c/a, against AlScN, AlBN, GaScN and ZnMgO films: 0.9% off on 20 values (mark 1.5%); the changes are 33% off; 12 of 12 go the right way. This met our marks.", "The HSE06 gap, against AlScN, AlBN, AlYN and ZnMgO films: 12% off on 13 values (mark 10%); the changes are 39% off; 7 of 8 go the right way. This missed our marks.", "The dopant's share past which rock salt is lower than wurtzite, against where it first appears in films: 33% off on 4 values (mark 25%). This missed our marks. It's 49% against 35 to 40% in AlScN, 37% against 58% in ZnMgO, and 19% against 30% in AlCrN.", "Other dopants weren't checked, nor the effects of vacancies or strain.", "VASP's r²SCAN+rVV10 differs by 1% on 7 energies (of 339 meV per formula unit on average).", "In undoped crystals, on 33 energies (of 350 meV per formula unit on average), the differences from the RPA are 3% for r²SCAN+rVV10, 5% for r²SCAN, 9% for PBEsol, 6% for LDA and 4% for HSE06.", "A doped cell's stress-free phases are searched twice, the second time harder. So a lower form may remain.", "Another quasi-random arrangement of the dopants changed 36 energies between phases by 5% on average, and 27 meV per formula unit at most."], "energy_over_the_wurtzite_phase_meV_per_formula_unit": {"layered hexagonal (held flat)": {"r²SCAN+rVV10": 46.3, "r²SCAN": 57.1, "PBEsol": 57.3, "LDA": 53.2, "HSE06": 69.4, "methods_agree_on_the_sign": "yes"}, "rock salt": {"r²SCAN+rVV10": 30.1, "r²SCAN": 77.5, "PBEsol": 81.4, "LDA": 61.9, "HSE06": 125.5, "methods_agree_on_the_sign": "yes"}, "zinc blende": {"r²SCAN+rVV10": 26.7, "r²SCAN": 27.3, "PBEsol": 23.1, "LDA": 22.0, "HSE06": 32.8, "methods_agree_on_the_sign": "yes"}}, "lowest_of_these": {"r²SCAN+rVV10": "wurtzite", "r²SCAN": "wurtzite", "PBEsol": "wurtzite", "LDA": "wurtzite", "HSE06": "wurtzite"}, "changes": {"from": "ZnO with Mg on 33.3% of the cation sites, stress-free", "the layered hexagonal (held flat) phase's energy over the wurtzite phase's, in meV per formula unit": {"r²SCAN+rVV10": 4.1, "r²SCAN": 3.4, "PBEsol": 2.0, "LDA": 3.3, "HSE06": 2.0, "methods_agree_on_the_sign": "too close to tell"}, "the rock salt phase's energy over the wurtzite phase's, in meV per formula unit": {"r²SCAN+rVV10": 14.6, "r²SCAN": 12.5, "PBEsol": 8.5, "LDA": 11.1, "HSE06": 8.9, "methods_agree_on_the_sign": "yes"}, "the zinc blende phase's energy over the wurtzite phase's, in meV per formula unit": {"r²SCAN+rVV10": -1.7, "r²SCAN": -1.5, "PBEsol": -1.5, "LDA": -1.8, "HSE06": -0.8, "methods_agree_on_the_sign": "too close to tell"}, "the wurtzite phase's gap, in eV": {"r²SCAN+rVV10": 0.06, "r²SCAN": 0.02, "PBEsol": 0.16, "LDA": 0.19, "HSE06": -0.41, "methods_agree_on_the_sign": "no"}, "the wurtzite phase's last filled and first empty levels, in eV": {"HSE06": [0.79, 0.38]}}, "phases": {"wurtzite": {"search": "The last vacancy had 48 distinct sites, and r²SCAN+rVV10 refined 6.", "r²SCAN+rVV10": {"a_A": 3.229, "c_A": 5.141, "c_over_a": 1.592, "mean_u": 0.383, "least_and_most_buckling_of_a_column_A": [0.59, 0.75], "volume_per_cation_site_A3": 23.21, "by_element": {"Zn": {"coordination": 3.9, "bond_A": 1.972, "bader_charge_e": 1.24}, "Mg": {"coordination": 4.0, "bond_A": 1.959, "bader_charge_e": 1.73}, "O": {"coordination": 4.0, "bond_A": 1.967, "bader_charge_e": -1.43}}}, "r²SCAN": {"a_A": 3.237, "c_A": 5.157}, "PBEsol": {"a_A": 3.235, "c_A": 5.16}, "LDA": {"a_A": 3.195, "c_A": 5.098}, "gap_eV": {"r²SCAN+rVV10": 2.09, "r²SCAN": 2.09, "PBEsol": 1.64, "LDA": 1.78, "HSE06": 2.93}, "lowest_sites_found": [{"what": "anion vacancy", "bonded_sites": ["Zn", "Zn", "Zn", "Zn"]}]}, "layered hexagonal (held flat)": {"r²SCAN+rVV10": {"a_A": 3.429, "c_A": 4.336, "c_over_a": 1.264, "mean_u": 0.5, "least_and_most_buckling_of_a_column_A": [0.0, 0.0], "volume_per_cation_site_A3": 22.08, "by_element": {"Zn": {"coordination": 4.5, "bond_A": 2.037, "bader_charge_e": 1.26}, "Mg": {"coordination": 4.8, "bond_A": 2.027, "bader_charge_e": 1.74}, "O": {"coordination": 4.7, "bond_A": 2.033, "bader_charge_e": -1.45}}}, "r²SCAN": {"a_A": 3.438, "c_A": 4.35}, "PBEsol": {"a_A": 3.436, "c_A": 4.361}, "LDA": {"a_A": 3.396, "c_A": 4.299}, "gap_eV": {"r²SCAN+rVV10": 1.66, "r²SCAN": 1.65, "PBEsol": 1.25, "LDA": 1.35, "HSE06": 2.39}, "last_filled_and_first_empty_levels'_shifts_from_the_wurtzite_phase_eV": {"HSE06": [0.76, 0.22]}}, "rock salt": {"search": "The last vacancy had 47 distinct sites, and r²SCAN+rVV10 refined 6.", "r²SCAN+rVV10": {"a_A": 4.232, "volume_per_cation_site_A3": 18.95, "by_element": {"Zn": {"coordination": 5.8, "bond_A": 2.126, "bader_charge_e": 1.28}, "Mg": {"coordination": 6.0, "bond_A": 2.101, "bader_charge_e": 1.75}, "O": {"coordination": 6.0, "bond_A": 2.117, "bader_charge_e": -1.47}}}, "r²SCAN": {"a_A": 4.244}, "PBEsol": {"a_A": 4.245}, "LDA": {"a_A": 4.193}, "gap_eV": {"r²SCAN+rVV10": 1.79, "r²SCAN": 1.74, "PBEsol": 1.28, "LDA": 1.47, "HSE06": 2.41}, "last_filled_and_first_empty_levels'_shifts_from_the_wurtzite_phase_eV": {"HSE06": [1.3, 0.78]}, "lowest_sites_found": [{"what": "anion vacancy", "bonded_sites": ["Zn", "Zn", "Zn", "Zn", "Zn", "Zn"]}]}, "zinc blende": {"search": "The last vacancy had 45 distinct sites, and r²SCAN+rVV10 refined 6.", "r²SCAN+rVV10": {"a_A": 4.527, "volume_per_cation_site_A3": 23.19, "by_element": {"Zn": {"coordination": 3.9, "bond_A": 1.971, "bader_charge_e": 1.23}, "Mg": {"coordination": 4.0, "bond_A": 1.958, "bader_charge_e": 1.73}, "O": {"coordination": 4.0, "bond_A": 1.966, "bader_charge_e": -1.42}}}, "r²SCAN": {"a_A": 4.539}, "PBEsol": {"a_A": 4.538}, "LDA": {"a_A": 4.482}, "gap_eV": {"r²SCAN+rVV10": 2.09, "r²SCAN": 2.09, "PBEsol": 1.62, "LDA": 1.77, "HSE06": 2.91}, "last_filled_and_first_empty_levels'_shifts_from_the_wurtzite_phase_eV": {"HSE06": [-0.12, -0.14]}, "lowest_sites_found": [{"what": "anion vacancy", "bonded_sites": ["Zn", "Zn", "Zn", "Zn"]}]}}, "r²SCAN+rVV10_structure_of_the_wurtzite_phase": {"cell_A": [[9.687, 0.0, 0.0], [0.0, 11.186, 0.0], [0.0, 0.0, 10.281]], "fractional_positions": {"Zn": "0.0002 0.0000 0.0004; 0.1669 0.2471 0.9979; 0.9998 0.1638 0.2534; 0.0000 0.0000 0.5261; 0.1649 0.2507 0.5004; 0.9999 0.1471 0.7417; 0.1676 0.4134 0.7508; 0.9985 0.6663 0.2482; 0.1640 0.9175 0.2554; 0.9992 0.4985 0.5003; 0.0005 0.6678 0.7510; 0.1499 0.9255 0.7437; 0.3331 0.1665 0.2514; 0.5010 0.4168 0.2514; 0.5011 0.2504 0.5007; 0.3353 0.5009 0.0018; 0.4990 0.7507 0.9997; 0.5013 0.9173 0.2492; 0.4995 0.7492 0.4996; 0.4997 0.9158 0.7502; 0.8344 0.2474 0.9977; 0.6672 0.1649 0.2490; 0.6672 0.9987 0.5019; 0.8333 0.2489 0.5004; 0.6666 0.1672 0.7505; 0.8349 0.4136 0.7509; 0.6651 0.5001 0.9996; 0.8346 0.9165 0.2542; 0.6697 0.5008 0.5005; 0.8329 0.7499 0.5016; 0.6693 0.6697 0.7501; 0.8539 0.9286 0.7427", "Mg": "0.1656 0.4153 0.2476; 0.0002 0.5001 0.9980; 0.1648 0.7524 0.9988; 0.1631 0.7515 0.5003; 0.3310 0.0001 0.9987; 0.4994 0.2518 0.9999; 0.3324 0.9998 0.5001; 0.3324 0.1655 0.7496; 0.5007 0.4190 0.7480; 0.3329 0.6687 0.2501; 0.3315 0.5003 0.4995; 0.3308 0.6680 0.7505; 0.6694 0.9995 0.9955; 0.8331 0.4154 0.2475; 0.8351 0.7526 0.9958; 0.6675 0.6682 0.2478", "O": "0.9996 0.9993 0.1904; 0.1652 0.2484 0.1910; 0.9997 0.1613 0.4457; 0.1665 0.4162 0.4390; 0.1629 0.2455 0.6927; 0.0004 0.1647 0.9343; 0.1673 0.4161 0.9435; 0.9995 0.4987 0.1891; 0.1664 0.7515 0.1909; 0.9989 0.6659 0.4412; 0.1623 0.9191 0.4472; 0.0008 0.5001 0.6928; 0.1654 0.7549 0.6917; 0.0003 0.6666 0.9426; 0.1655 0.9177 0.9362; 0.3317 0.9992 0.1913; 0.5000 0.2501 0.1910; 0.3333 0.1665 0.4438; 0.5001 0.4181 0.4445; 0.3295 0.9989 0.6915; 0.4988 0.2509 0.6937; 0.3354 0.1660 0.9402; 0.4996 0.4171 0.9389; 0.3326 0.5009 0.1948; 0.4998 0.7498 0.1923; 0.3296 0.6675 0.4420; 0.4994 0.9172 0.4420; 0.3324 0.5011 0.6905; 0.4992 0.7487 0.6917; 0.3310 0.6679 0.9417; 0.4995 0.9183 0.9424; 0.6687 0.9986 0.1878; 0.8348 0.2486 0.1909; 0.6664 0.1654 0.4413; 0.8337 0.4147 0.4389; 0.6711 0.9986 0.6944; 0.8374 0.2458 0.6923; 0.6649 0.1668 0.9425; 0.8335 0.4160 0.9430; 0.6674 0.5008 0.1923; 0.8329 0.7516 0.1878; 0.6673 0.6675 0.4392; 0.8381 0.9187 0.4461; 0.6695 0.5012 0.6925; 0.8359 0.7567 0.6937; 0.6677 0.6681 0.9427; 0.8357 0.9181 0.9347"}}, "run_times": ["one phase's search with PET-MAD, and its r²SCAN+rVV10 relaxations in our DFT code, 3 runs (96 atoms): 103 to 125 s each on 4 vCPUs (AMD EPYC).", "one phase's search with PET-MAD, and its r²SCAN+rVV10 relaxations in our DFT code, 3 runs (96 atoms): 111 to 168 s each on 8 vCPUs (AMD EPYC).", "r²SCAN+rVV10 single points in our DFT code with a vacancy on each distinct site, and relaxations with steps from PET-MAD, 3 runs (95 atoms): 926 to 2,655 s each on 8 vCPUs (AMD EPYC, Intel Xeon).", "one route's r²SCAN+rVV10 relaxations and elastic bands in our DFT code, with starts and steps from PET-MAD (95 atoms): 509 s on 8 vCPUs (Intel Xeon).", "r²SCAN+rVV10 single points in our DFT code, with a search for lower electronic states and Bader charges (95 atoms): 683 s on 8 vCPUs (Intel Xeon).", "the phases, bands and saddle relaxed again in r²SCAN, in our DFT code, with steps from PET-MAD (95 atoms): 739 s on 8 vCPUs (Intel Xeon).", "r²SCAN single points in our DFT code, with a search for lower electronic states (95 atoms): 97 s on 8 vCPUs (AMD EPYC).", "the phases, bands and saddle relaxed again in PBEsol, in our DFT code, with steps from PET-MAD (95 atoms): 464 s on 8 vCPUs (AMD EPYC).", "PBEsol single points in our DFT code, with a search for lower electronic states (95 atoms): 212 s on 8 vCPUs (Intel Xeon).", "the phases, bands and saddle relaxed again in LDA, in our DFT code, with steps from PET-MAD (95 atoms): 647 s on 8 vCPUs (AMD EPYC).", "LDA single points in our DFT code, with a search for lower electronic states (95 atoms): 193 s on 8 vCPUs (Intel Xeon).", "HSE06 single points in our DFT code, with a search for lower electronic states (95 atoms): 39 s on one H100."]}